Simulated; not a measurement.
{"material": "Fm-3m ZrN(100) on Pm-3m YZn(100)", "family": "joints between two conductors", "design": {"substrate": "YZn", "film": "ZrN", "fit": 1}, "method": "One abrupt interface between two stoichiometric slabs in vacuum, at 0 K, with the film strained to the substrate. Indices are on the axes of each space group's standard setting. Each crystal was relaxed beforehand in r²SCAN+rVV10 in VASP. The learned potential PET-MAD ranked its faces and endings, and with D3 chose the arrangement, and but for magnetic metals and some other magnets set the film's thinning and inner displacements and each slab's far face, which DFT holds as they are. r²SCAN+rVV10 in our DFT code (PAW, 480 eV, dipole correction) relaxed up to 6 Å on each side of the interface, and the same atoms of each slab alone, for up to three pairs of endings. The values are those of the pair with the highest work of separation less the cost of its two cuts, which is the potential's less what the bare slabs gain in DFT.", "check_against_measurements": {"summary": "The works were compared with published values for 30 pairs. The 6 pairs of solid elements, whose values rest on estimated surface energies, were 0.27 J/m² off (root mean square), but the 24 of a metal on a carbide, nitride or boride, mostly measured as liquid drops and then raised by 28% (the median by which the solid metals' calculated surface energies exceed their liquids' measured surface tensions), were 1.3 J/m² too high on average, and their differences hardly beat predicting none (1.15 against 1.26 J/m²). The work functions of 41 faces, nearly all of elements, were 0.31 eV off, and 0.11 eV too low on average. Works between other compounds, and the distance, are unchecked. About a fifth of the library was added after this comparison: most of its magnets, ordered alloys and semimetals, every crystal of over 24 atoms, and those with Pr, Nd or a noble gas.", "properties": {"work of separation": {"bar": "missed, with an error in a change of 1.18 J/m², against a bar of 0.45 and 1.44 for predicting no change", "least_change_taken_as_resolved": "1.45 J/m²"}, "contact potential": {"bar": "missed, with an error in a change of 0.41 eV, against a bar of 0.30 and 0.82 for predicting no change", "least_change_taken_as_resolved": "0.45 eV"}}}, "warnings": ["Nothing tests how far the two crystals would react in time, or whether this interface could be grown. Other faces, endings or oxygen contents can give very different values."], "substrate": {"formula": "YZn", "space_group": "Pm-3m", "lattice_lengths_A": [3.553, 3.553, 3.553], "face": "(100)", "cells_in_the_ending": 1, "outer_planes_before_relaxing": "Zn, Y at 1.8 Å", "on_the_relaxed_bare_face": "each element's outermost atom lies at a depth of 0.0 Å for Zn and 1.4 Å for Y", "bare_work_function_eV": 4.18}, "film": {"formula": "ZrN", "space_group": "Fm-3m", "lattice_lengths_A": [4.58, 4.58, 4.58], "face": "(100)", "cells_in_the_ending": 1, "outer_planes_before_relaxing": "ZrN, ZrN at 2.3 Å", "on_the_relaxed_bare_face": "each element's outermost atom lies at a depth of 0.0 Å for N and 0.2 Å for Zr", "note": "The lattice lengths are the unstrained crystal's, and the bare levels the strained film's.", "bare_work_function_eV": 2.09}, "fit": "5 cells of ZrN(100) on 4 of YZn(100), with [031] along [010], in 50.5 Å² and 92 atoms; the film is strained by −1.9% and −1.9% in the plane and +0.8% along its normal", "values": {"work_of_separation_J_per_m2": 2.08, "shortest_distance_across_A": 2.11, "contact_potential_eV": -2.1}, "standard_errors": {"work_of_separation_J_per_m2": 0.08, "contact_potential_eV": 0.5, "shortest_distance_across_A": 0.26}, "definitions": {"work_of_separation_J_per_m2": "The energy to part the interface into two relaxed slabs, with the film still strained.", "shortest_distance_across_A": "The shortest distance between an atom of the substrate and one of the film.", "contact_potential_eV": "The film's work function less the substrate's, on the bare faces that join.", "standard_errors": "Rough allowances for tied endings, a field in a slab, charge in r²SCAN's bands or a semimetal's gap on the k-mesh. They aren't statistical, and leave out the method's own error."}, "search": ["the learned potential PET-MAD, with D3's dispersion, relaxed 32 placings of 2 pairs of endings, and has a work of separation of 1.97 J/m² for this one", "YZn ends, before relaxing and in one cell of its face, in Zn, Y at 1.8 Å", "ZrN ends, before relaxing and in one cell of its face, in ZrN, ZrN at 2.3 Å"], "other_endings": ["in the same DFT with YZn ending in Y, Zn at 1.8 Å, which ranks 0.21 J/m² behind: contact potential −1.09 eV and work of separation 1.93 J/m², with a bare work function of 3.18 eV for YZn and N–Y nearest across (its joined cell's furthest atom, of Y, moved 0.73 Å)", "another pair of endings ties with the first, in this ranking or in the potential's alone, so its values could have come first"], "bonding": "shortest distance across 2.11 Å (N–Zn, the film's atom first); contacts within 1.17 times their covalent radii and 0.7 Å of both atoms' shortest: N–Zn 5.9 per nm² at 2.11–2.25 Å, Zr–Zn 7.9 per nm² at 2.72–2.94 Å, N–Y 2.0 per nm² at 2.84 Å, Zr–Y 2.0 per nm² at 3.44 Å", "structure": {"cell_A": [[7.106, 0.0, 0.0], [0.0, 7.106, 0.0], [0.0, 0.0, 40.32]], "symbols": "Y Zn Y Zn Y Zn Y Zn Y Zn Y Zn Y Zn Y Zn Y Zn Y Zn Y Zn Y Zn Y Zn Y Zn Y Zn Y Zn Zr N Zr N Zr N Zr N Zr N Zr N Zr N Zr N Zr N Zr N Zr N Zr N Zr N Zr N Zr N Zr N Zr N Zr N Zr N Zr N Zr N Zr N Zr N Zr N Zr N Zr N Zr N Zr N Zr N Zr N", "substrate_atoms": 32, "positions_from_the_learned_potential_A": [[7.1, 7.1, 7.17], [1.78, 1.78, 8.8], [7.11, 7.11, 10.64], [1.78, 1.78, 12.4], [0.0, 0.0, 14.18], [1.56, 1.73, 16.01], [0.39, 7.1, 18.66], [2.86, 1.75, 19.5], [7.1, 3.55, 7.17], [1.78, 5.33, 8.8], [7.11, 3.55, 10.64], [1.78, 5.33, 12.4], [0.0, 3.55, 14.18], [1.51, 5.36, 15.96], [7.04, 3.65, 17.89], [2.02, 4.62, 19.57], [3.55, 7.1, 7.17], [5.33, 1.78, 8.8], [3.55, 7.11, 10.64], [5.33, 1.78, 12.4], [3.55, 0.0, 14.18], [5.59, 1.63, 16.14], [3.49, 6.97, 17.43], [5.21, 1.63, 18.76], [3.55, 3.55, 7.17], [5.33, 5.33, 8.8], [3.55, 3.55, 10.64], [5.33, 5.33, 12.4], [3.55, 3.55, 14.18], [5.56, 5.43, 15.96], [3.54, 3.58, 17.45], [4.94, 5.65, 19.44], [4.73, 5.88, 32.93], [6.86, 5.17, 33.15], [5.44, 0.9, 30.73], [4.73, 5.88, 30.76], [4.73, 5.88, 28.44], [2.6, 6.59, 28.44], [5.44, 0.9, 26.13], [4.73, 5.88, 26.13], [4.73, 5.88, 23.84], [5.44, 0.9, 23.76], [5.44, 0.89, 21.42], [4.73, 5.87, 21.59], [6.15, 3.04, 32.93], [1.17, 2.33, 33.15], [6.86, 5.17, 30.73], [6.15, 3.04, 30.76], [6.15, 3.04, 28.44], [4.02, 3.75, 28.44], [6.86, 5.17, 26.13], [6.15, 3.04, 26.13], [6.14, 3.03, 23.86], [6.86, 5.17, 23.79], [6.88, 5.16, 21.5], [6.14, 3.04, 21.61], [1.88, 4.46, 32.93], [4.02, 3.75, 33.15], [2.59, 6.59, 30.73], [1.88, 4.46, 30.76], [1.88, 4.46, 28.44], [6.86, 5.17, 28.44], [2.6, 6.59, 26.13], [1.88, 4.46, 26.13], [1.89, 4.46, 23.84], [2.59, 6.59, 23.77], [2.6, 6.62, 21.47], [1.91, 4.47, 21.64], [3.31, 1.62, 32.93], [5.44, 0.91, 33.15], [4.01, 3.75, 30.73], [3.31, 1.61, 30.76], [3.31, 1.62, 28.44], [1.17, 2.33, 28.44], [4.02, 3.75, 26.13], [3.31, 1.62, 26.13], [3.3, 1.61, 23.84], [4.01, 3.75, 23.76], [4.05, 3.72, 21.45], [3.3, 1.63, 21.6], [0.46, 0.19, 32.93], [2.6, 6.59, 33.15], [1.17, 2.32, 30.73], [0.46, 0.19, 30.76], [0.46, 0.19, 28.44], [5.44, 0.9, 28.44], [1.17, 2.33, 26.13], [0.46, 0.19, 26.13], [0.45, 0.19, 23.82], [1.18, 2.33, 23.78], [1.11, 2.34, 21.52], [0.45, 0.19, 21.46]], "relaxed_positions_A": [[7.1, 7.1, 7.17], [1.78, 1.78, 8.8], [7.11, 7.11, 10.64], [1.78, 1.78, 12.4], [0.0, 0.0, 14.18], [1.55, 1.74, 16.05], [0.42, 7.11, 18.75], [2.84, 1.78, 19.52], [7.1, 3.55, 7.17], [1.78, 5.33, 8.8], [7.11, 3.55, 10.64], [1.78, 5.33, 12.4], [0.0, 3.55, 14.18], [1.47, 5.34, 16.01], [7.03, 3.6, 17.96], [2.02, 4.63, 19.62], [3.55, 7.1, 7.17], [5.33, 1.78, 8.8], [3.55, 7.11, 10.64], [5.33, 1.78, 12.4], [3.55, 0.0, 14.18], [5.59, 1.56, 16.19], [3.43, 6.96, 17.47], [5.21, 1.56, 18.81], [3.55, 3.55, 7.17], [5.33, 5.33, 8.8], [3.55, 3.55, 10.64], [5.33, 5.33, 12.4], [3.55, 3.55, 14.18], [5.57, 5.44, 16.01], [3.56, 3.57, 17.48], [4.99, 5.69, 19.46], [4.74, 5.91, 33.02], [6.88, 5.2, 33.24], [5.45, 0.93, 30.82], [4.74, 5.91, 30.86], [4.75, 5.91, 28.53], [2.61, 6.62, 28.53], [5.46, 0.94, 26.23], [4.75, 5.91, 26.23], [4.75, 5.91, 23.9], [5.46, 0.94, 23.86], [5.47, 0.93, 21.47], [4.74, 5.9, 21.68], [6.17, 3.07, 33.02], [1.19, 2.36, 33.24], [6.88, 5.2, 30.82], [6.17, 3.07, 30.86], [6.17, 3.07, 28.53], [4.03, 3.78, 28.53], [6.88, 5.2, 26.23], [6.17, 3.07, 26.23], [6.16, 3.07, 23.93], [6.88, 5.2, 23.88], [6.89, 5.19, 21.53], [6.16, 3.08, 21.72], [1.9, 4.49, 33.02], [4.04, 3.78, 33.24], [2.61, 6.62, 30.82], [1.9, 4.49, 30.86], [1.9, 4.49, 28.53], [6.88, 5.2, 28.53], [2.61, 6.62, 26.23], [1.9, 4.49, 26.23], [1.91, 4.49, 23.91], [2.61, 6.63, 23.85], [2.63, 6.65, 21.51], [1.94, 4.5, 21.72], [3.32, 1.65, 33.02], [5.46, 0.94, 33.24], [4.03, 3.78, 30.82], [3.32, 1.65, 30.86], [3.32, 1.65, 28.53], [1.19, 2.36, 28.53], [4.03, 3.78, 26.23], [3.32, 1.65, 26.23], [3.33, 1.65, 23.91], [4.04, 3.78, 23.85], [4.07, 3.75, 21.47], [3.31, 1.66, 21.69], [0.48, 0.23, 33.02], [2.61, 6.62, 33.24], [1.19, 2.36, 30.82], [0.48, 0.22, 30.86], [0.48, 0.22, 28.53], [5.46, 0.94, 28.53], [1.19, 2.36, 26.23], [0.48, 0.22, 26.23], [0.47, 0.22, 23.89], [1.19, 2.35, 23.86], [1.13, 2.36, 21.55], [0.47, 0.22, 21.58]], "largest_force_eV_per_A": 0.026}, "run_times": ["structure search with the learned potential PET-MAD and D3 (92 atoms): 113 s on 16 vCPUs (AMD EPYC).", "r²SCAN+rVV10 relaxation of a slab in our DFT code, 4 runs (32 to 92 atoms): 24 to 82 s each on 16 vCPUs (AMD EPYC).", "r²SCAN+rVV10 single point of a slab in our DFT code, 5 runs (32 to 92 atoms): 42 to 278 s each on 16 vCPUs (AMD EPYC).", "r²SCAN+rVV10 relaxation of a slab in our DFT code (32 atoms): 60 s on 16 vCPUs (AMD EPYC)."]}